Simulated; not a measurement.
{"formula": "Fe2B", "space_group": "I4/mcm", "property": "relaxed structure and ground state", "method": {"name": "rev-vdW-DF2", "program": "VASP 6.6.1", "in_general": "The crystal is relaxed with density functional theory in VASP, a plane-wave PAW code, using rev-vdW-DF2, a nonlocal van der Waals functional, with spin. DFT starts from a learned potential's guess (PET-MAD or PET-OMat) where that lies near the starting structure, and from the starting structure too where the guess goes far. A few collinear magnetic orders are tried wherever a moment survives, and the relaxation keeps the starting symmetry unless such an order lowers it. All this is at 0 K, for perfectly ordered crystals, without zero-point energy, spin–orbit coupling or a Hubbard U. VASP gives the energies, forces and stresses, and our own optimiser moves the atoms and the cell, with the stress corrected for the finite cutoff.", "caveats": ["This functional's exchange is a GGA's, which makes a magnetic insulator's gap far too narrow, or closes it. In our test rev-vdW-DF2 gave NiCl₂ 1.0 eV, where HSE06 gave 4.2."]}, "notes": ["This functional's exchange is a GGA's, which makes a magnetic insulator's gap far too narrow, or closes it. In our test rev-vdW-DF2 gave NiCl₂ 1.0 eV, where HSE06 gave 4.2."], "values": {"volume_Å3_per_atom": 8.84, "density_g_per_cm3": 7.67, "formation_energy_eV_per_atom": -0.318, "band_gap_eV": 0.0, "magnetic_order": "ferromagnetic", "net_spin_moment_μB_per_formula_unit": 3.51, "largest_atomic_spin_moment_μB": 1.79}, "structure": {"cell": {"a": 5.022, "c": 4.204}, "sites": [["Fe", "8h", 0.1659, 0.6659, 0], ["B", "4a", 0, 0, 0.25]], "relaxed_in": "rev-vdW-DF2", "starting_structure": "a measured one from the Crystallography Open Database", "before_relaxation": {"space_group": "I4/mcm", "cell": {"a": 5.109, "c": 4.249}, "sites": [["Fe", "8h", 0.1661, 0.6661, 0], ["B", "4a", 0, 0, 0.25]]}}, "measured": ["Measured at an unlisted temperature: a = 5.109 Å and c = 4.249 Å (Anisotropy in single-crystal refractory compounds, Proceedings of an international symposium 1, 3, 1968; COD 1511153). The relaxed volume is 4.4% smaller. In the measured cell, the relaxed fractional coordinates put every atom within 0.01 Å of its measured place."], "notes_on_the_results": {"notes": ["Relaxed Fe₂B: space group I4/mcm, 6 atoms in the primitive cell, 8.84 Å³ per atom, 7.67 g/cm³", "Neighbours: Fe has 4 B at 2.15 Å and 11 Fe at 2.36 to 2.68 Å. B has 2 B at 2.10 Å and 8 Fe at 2.15 Å.", "Formation energy: −0.318 eV per atom, from ferromagnetic bcc Fe (space group Im-3m) and α-rhombohedral B (space group R-3m).", "Magnetism: ferromagnetic, with a net moment of 3.51 μB per formula unit (μ₀M = 1.543 T). The moments within atomic spheres, whose radii are about 0.4 of each atom's shortest bond and so grow with it, are Fe 1.79, B −0.11 μB.", "This is the lowest state found from 15 collinear starts. On the structure relaxed from parallel spins, rougher runs with fewer k-points give the states these energies in meV per Fe, by the share of Fe–Fe pairs that are opposed: parallel, 0; none at 2.36 Å, half at 2.42 Å, none at 2.65 Å and none at 3.75 Å, +71; none at 2.36 Å, none at 2.42 Å and all at 3.75 Å (1.8 μB on only half of the Fe), +89; none at 2.36 Å, half at 2.42 Å, half at 2.65 Å and all at 3.75 Å, +93; all at 2.36 Å, none at 2.42 Å, half at 2.65 Å and all at 3.75 Å (1.4 μB on Fe), +126. With each relaxed and with the full k-points, the best other state of short period lies 76 meV per Fe higher. An order that turns over less often, as with two layers up and two down, or unevenly, as with one spin in four, lies closer to parallel spins, at +67 meV per Fe with the full k-points, but isn't counted as the best other state. The list leaves out further states, from +134 up.", "Band gap (rev-vdW-DF2): none, so it is a metal. The density of states at the Fermi level, averaged over about 0.1 eV, is 0.79 per eV per atom. Its spin polarisation is 21%, in favour of the minority spin."]}, "run_times": {"this_calculation": ["VASP, rev-vdW-DF2 single point, 17 runs: from 30 s (6 atoms, 8×8×8 k-mesh, light settings) to 10 min (12 atoms, 500 k-points, spin-polarised) on 16 vCPUs, summing to 49 min.", "VASP, rev-vdW-DF2 single point, 2 runs (24 atoms, spin-polarised): 12 min (216 k-points) and 19 min (128 k-points, light settings) on 32 vCPUs (AMD EPYC).", "The learned potential PET-OMat, finite-difference Hessian to precondition DFT's relaxation, 4 runs: from 9 s (6 atoms) to 10 s (12 atoms) on 4 vCPUs (AMD EPYC), summing to 37 s.", "VASP, rev-vdW-DF2 relaxation, 3 runs (spin-polarised): from 3.3 min (6 atoms, 7×7×7 k-mesh, 4 steps) to 16 min (12 atoms, 180 k-points, 4 steps) on 16 vCPUs (AMD EPYC), summing to 32 min.", "VASP, rev-vdW-DF2 relaxation (24 atoms, 100 k-points, spin-polarised, 4 steps): 72 min on 32 vCPUs (AMD EPYC).", "VASP, rev-vdW-DF2 single point with band energies (6 atoms, 864 k-points, bands at 216 k-points, spin-polarised): 2.6 min on 16 vCPUs (AMD EPYC).", "Together these used 77 vCPU-hours."]}}